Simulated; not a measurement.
{"material": "amorphous SiO₂/largely crystalline HfO₂ with an oxide layer of Nb, at 10.9×10¹⁴ cations/cm²", "family": "thinner and thicker dipole layers between amorphous silica and largely crystalline hafnia", "design": {"dopant": "Nb", "codopant": null, "share": 50, "cations": 12}, "added_cations_1e14_per_cm2": {"Nb": 10.88}, "method": "Learned potentials made this structure. NEP89 quenched the two films, and PET-MAD relaxed them, and then, with every mass set to 25 u, melted the middle of the stack at 5000 K, held it at 3200 K for 4.5 ps, cooled it to 1400 K in 9 ps and then to 100 K, and relaxed it. r²SCAN at 500 eV (PAW, Γ point, dipole correction) then relaxed it for up to 12 steps, towards 0.12 eV/Å. Atoms tagged 0 stayed where the potentials put them, and those tagged 2 moved as one body. The undoped stacks' and crystalline oxides' values were calculated beforehand in the DFT code, with the same PAW files. A threshold shift is the vacuum step of a blank, which is the same stack with a layer of HfO₂, less this stack's. The blank's layer has as many cations as this one. What HSE06 adds to the blank is taken from a blank with eight. No cell was tested for whether bonds still join the silica to the hafnia.", "check_against_measurements": "At this dose the method failed its check. With La, Al and Y, mean shifts from the blank were 0.37 V off, where predicting no shift gives 0.29, though the three came out in the measured order. From the stack with no layer, which wasn't the check's zero, they were 0.20 V off. The measured values were interpolated or scaled from other doses, and the other elements and quantities are unchecked at this one. No measured shift was compared for Nb.", "limits": "There is no silicon channel, gate metal or fixed charge, and the layer was put at the interface by hand. The potentials have no explicit long-range electrostatics. PET-MAD's energies favour large dipoles more than r²SCAN's do, so it probably exaggerates differences between layers. The slab's free faces can set its gap. The melt's height is fixed by an assumed volume for each oxide, which the added thickness mostly repeats.", "note": "This is one small glass. Its step scatters from glass to glass by 0.6 to 1.2 V, depending on the layer, so only the mean of many is a prediction. A state's shares are as the DFT code divides it among the atoms, and another division would give other shares.", "zero_of_the_shifts": "The blank only adds HfO₂ to HfO₂, which should shift nothing, yet its vacuum step lies 0.41 ± 0.05 V from that of the stack with no layer, for an unknown cause. So the zero of these shifts is unsure by about that much, and those from the blank were mostly more negative than the measured ones.", "threshold_shift_of_all_cells_V": {"mean": -0.447, "standard_error": 0.063, "cells": 127, "mean_from_the_stack_with_no_layer": -0.03}, "r2SCAN": {"vacuum_step_hafnia_less_silica_eV": -1.186, "slab_gap_eV": 3.345, "highest_filled_state_shares": {"O": 0.94, "Si": 0.0, "Hf": 0.02, "Nb": 0.04}, "lowest_empty_state_shares": {"O": 0.31, "Si": 0.0, "Hf": 0.03, "Nb": 0.66}, "threshold_shift_V": -0.673, "largest_force_left_eV_per_angstrom": 0.105, "dopants": {"Nb": {"effective_coordination_number": 4.61, "oxygen_bond_angstrom": 1.923, "share_of_its_oxygens_on_Si": 0.11, "share_of_its_oxygens_on_Hf": 0.59}}, "Si_O_Si_bridges": 46, "oxygens_on_one_Si": 4, "O_O_bonds": 0}, "structure_from_the_learned_potentials": {"cell_angstrom": [10.5, 10.5, 31.0], "elements": "O Si O O O O Si O O O Si O O Si O O Si Si Si O O Si O O O Si Si O Si O O O Si O O Si Si O O Si O Si O Si O O O O Si Si O O Si O O Si O O Si O O O O O O O Si O O O Si O O O Hf O O O O O Hf O O Hf O O Hf O O O Hf O O O Hf O O O Hf O Hf O O O O O O O O O O O Hf O O Hf Hf Hf O O Hf O O Hf Hf Hf Hf Hf Hf Hf O O O Hf Hf Hf O O O O O O Hf O O O Nb O O Nb Nb Nb O O O O O Nb O O O Nb O Nb O O Nb O O O O Nb O Nb Nb O O Nb O O O O O O O O", "tags": "010010001011001101110100101100110100100110001000000100100001011101101111112212221112112212212112212111222112122222112122222121222111111121111212111111111111111111111111111111111111111111", "positions_angstrom": [[7.891, 5.193, 6.194], [9.33, 1.724, 10.206], [6.822, 0.282, 7.923], [1.609, 0.13, 7.874], [1.563, 1.9, 10.237], [0.536, 1.276, 5.752], [8.693, 3.921, 6.858], [8.406, 7.182, 7.895], [3.314, 10.486, 11.325], [0.491, 7.145, 7.787], [8.813, 4.595, 9.986], [7.797, 1.741, 9.726], [2.058, 3.404, 5.244], [9.74, 7.282, 8.834], [9.575, 6.068, 9.99], [6.906, 8.702, 9.743], [4.563, 2.6, 8.132], [4.259, 9.299, 10.789], [2.977, 5.427, 11.356], [7.26, 4.583, 10.517], [5.439, 8.671, 7.627], [9.696, 9.303, 11.131], [3.94, 5.146, 5.105], [1.858, 6.798, 5.514], [2.828, 5.726, 9.768], [4.308, 0.776, 5.804], [5.968, 5.549, 10.767], [0.535, 8.734, 11.846], [6.03, 9.64, 8.777], [7.02, 7.79, 5.721], [5.423, 8.903, 11.848], [3.271, 2.297, 12.108], [7.302, 1.797, 8.19], [9.798, 8.701, 9.608], [4.41, 7.724, 5.359], [0.564, 7.515, 6.191], [6.868, 8.308, 11.329], [9.622, 7.086, 5.563], [4.414, 2.258, 5.055], [1.739, 2.676, 11.682], [2.804, 4.274, 17.532], [1.221, 1.483, 8.676], [6.127, 2.892, 8.23], [3.434, 6.524, 5.841], [4.604, 5.024, 11.556], [3.928, 3.719, 7.178], [5.436, 10.142, 5.446], [4.317, 1.161, 7.395], [8.194, 6.815, 6.314], [3.628, 3.622, 5.589], [8.135, 2.38, 6.906], [2.552, 6.74, 12.187], [0.884, 2.815, 6.173], [3.536, 6.479, 7.451], [10.103, 1.404, 8.815], [1.424, 10.497, 6.252], [8.848, 4.271, 8.418], [2.868, 0.084, 5.516], [5.616, 8.594, 6.01], [5.46, 1.558, 12.106], [0.703, 9.109, 5.933], [6.681, 6.736, 11.604], [1.852, 4.284, 11.637], [5.012, 10.398, 9.761], [10.112, 3.799, 6.084], [4.093, 2.344, 9.682], [3.898, 6.659, 9.006], [1.507, 2.741, 7.689], [5.397, 6.094, 9.33], [8.329, 8.753, 11.842], [4.229, 1.411, 11.048], [3.767, 8.125, 9.787], [8.461, 8.819, 20.542], [6.543, 8.547, 22.117], [10.092, 0.64, 24.416], [8.345, 10.023, 24.129], [3.111, 8.614, 22.186], [6.593, 9.701, 25.94], [8.343, 7.3, 23.937], [8.34, 2.05, 23.929], [6.582, 4.956, 19.31], [7.554, 4.093, 17.769], [3.167, 3.214, 22.164], [4.841, 8.554, 25.518], [10.118, 6.442, 22.174], [8.235, 0.884, 20.249], [1.341, 8.556, 25.521], [1.341, 4.777, 24.131], [5.333, 1.149, 19.966], [4.841, 10.024, 24.126], [8.341, 3.301, 25.515], [0.925, 6.307, 17.026], [8.342, 4.775, 24.129], [10.104, 1.617, 18.726], [8.125, 7.183, 21.842], [3.093, 2.009, 25.885], [3.096, 7.26, 25.894], [2.824, 8.747, 14.038], [6.592, 5.889, 24.42], [4.701, 8.23, 16.438], [8.188, 2.306, 21.831], [1.555, 1.094, 20.573], [4.839, 4.776, 24.13], [6.588, 7.261, 25.888], [6.591, 2.009, 25.883], [3.108, 6.132, 22.269], [3.198, 6.938, 18.392], [4.838, 7.301, 23.934], [4.212, 10.468, 17.41], [4.839, 2.05, 23.929], [10.088, 2.007, 25.888], [1.341, 10.025, 24.128], [3.091, 0.64, 24.414], [1.338, 7.303, 23.939], [9.88, 1.113, 15.259], [3.172, 5.104, 19.394], [8.343, 8.553, 25.52], [8.451, 8.28, 18.466], [3.09, 9.702, 25.941], [1.338, 2.052, 23.931], [4.84, 3.301, 25.515], [10.093, 9.7, 25.944], [10.089, 7.258, 25.897], [1.481, 7.344, 21.905], [10.091, 5.891, 24.423], [1.195, 2.677, 21.775], [1.34, 3.303, 25.517], [6.593, 0.638, 24.413], [3.09, 5.891, 24.422], [10.178, 0.156, 20.147], [1.466, 6.491, 20.046], [3.714, 0.737, 22.025], [6.639, 0.841, 22.277], [5.028, 7.85, 18.447], [4.832, 7.363, 21.838], [1.28, 7.876, 18.33], [6.591, 4.449, 25.943], [6.491, 6.106, 22.334], [0.911, 9.188, 21.214], [10.014, 1.113, 22.19], [6.365, 3.33, 22.219], [10.091, 4.448, 25.945], [6.635, 9.998, 20.743], [3.089, 4.449, 25.945], [4.76, 8.937, 20.334], [0.826, 2.123, 12.892], [5.577, 0.962, 18.083], [5.522, 3.371, 14.908], [6.89, 6.974, 18.606], [4.49, 4.188, 16.423], [9.118, 9.819, 15.127], [4.577, 2.089, 13.871], [4.566, 0.501, 14.714], [2.037, 0.569, 15.47], [7.556, 3.209, 20.042], [10.295, 9.356, 18.617], [3.475, 5.416, 15.355], [4.808, 2.508, 21.656], [9.62, 0.447, 11.172], [4.728, 3.8, 20.063], [10.449, 8.694, 14.339], [1.62, 5.209, 15.796], [1.549, 4.121, 20.336], [2.781, 9.983, 20.868], [5.244, 5.323, 17.639], [9.856, 6.888, 18.938], [1.047, 1.908, 14.821], [2.984, 2.811, 14.608], [1.998, 8.756, 16.634], [7.734, 10.034, 14.146], [2.526, 9.369, 19.163], [10.22, 5.216, 20.056], [4.919, 6.308, 20.07], [3.45, 9.459, 15.794], [1.384, 7.84, 13.343], [6.568, 9.559, 18.64], [8.254, 5.662, 20.462], [8.48, 2.565, 18.498], [9.862, 3.645, 21.528], [7.39, 1.357, 17.504], [8.516, 8.79, 16.586], [0.673, 3.571, 15.728], [9.898, 4.158, 18.69], [1.014, 6.186, 14.283], [9.577, 3.296, 10.718], [4.893, 2.559, 17.443]]}, "structure_after_r2SCAN": {"cell_angstrom": [10.5, 10.5, 31.0], "elements": "O Si O O O O Si O O O Si O O Si O O Si Si Si O O Si O O O Si Si O Si O O O Si O O Si Si O O Si O Si O Si O O O O Si Si O O Si O O Si O O Si O O O O O O O Si O O O Si O O O Hf O O O O O Hf O O Hf O O Hf O O O Hf O O O Hf O O O Hf O Hf O O O O O O O O O O O Hf O O Hf Hf Hf O O Hf O O Hf Hf Hf Hf Hf Hf Hf O O O Hf Hf Hf O O O O O O Hf O O O Nb O O Nb Nb Nb O O O O O Nb O O O Nb O Nb O O Nb O O O O Nb O Nb Nb O O Nb O O O O O O O O", "tags": "010010001011001101110100101100110100100110001000000100100001011101101111112212221112112212212112212111222112122222112122222121222111111121111212111111111111111111111111111111111111111111", "positions_angstrom": [[7.891, 5.193, 6.194], [9.328, 1.732, 10.205], [6.822, 0.282, 7.923], [1.609, 0.13, 7.874], [1.564, 1.904, 10.233], [0.536, 1.276, 5.752], [8.693, 3.921, 6.858], [8.406, 7.182, 7.895], [3.316, 10.495, 11.308], [0.491, 7.145, 7.787], [8.817, 4.605, 9.983], [7.799, 1.749, 9.723], [2.058, 3.404, 5.244], [9.74, 7.282, 8.834], [9.583, 6.077, 9.988], [6.893, 8.7, 9.746], [4.563, 2.6, 8.132], [4.263, 9.305, 10.787], [2.976, 5.459, 11.36], [7.267, 4.6, 10.516], [5.439, 8.671, 7.627], [9.678, 9.3, 11.071], [3.94, 5.146, 5.105], [1.858, 6.798, 5.514], [2.823, 5.741, 9.77], [4.308, 0.776, 5.804], [5.963, 5.551, 10.764], [0.545, 8.69, 11.686], [6.03, 9.64, 8.777], [7.02, 7.79, 5.721], [5.429, 8.929, 11.85], [3.266, 2.304, 12.083], [7.302, 1.797, 8.19], [9.74, 8.734, 9.54], [4.41, 7.724, 5.359], [0.564, 7.515, 6.191], [6.863, 8.31, 11.332], [9.622, 7.086, 5.563], [4.414, 2.258, 5.055], [1.739, 2.701, 11.662], [2.651, 4.606, 17.382], [1.221, 1.483, 8.676], [6.127, 2.892, 8.23], [3.434, 6.524, 5.841], [4.598, 5.023, 11.553], [3.928, 3.719, 7.178], [5.436, 10.142, 5.446], [4.317, 1.161, 7.395], [8.194, 6.815, 6.314], [3.628, 3.622, 5.589], [8.135, 2.38, 6.906], [2.576, 6.777, 12.187], [0.884, 2.815, 6.173], [3.536, 6.479, 7.451], [10.103, 1.412, 8.813], [1.424, 10.497, 6.252], [8.848, 4.271, 8.418], [2.868, 0.084, 5.516], [5.616, 8.594, 6.01], [5.466, 1.616, 12.059], [0.703, 9.109, 5.933], [6.654, 6.744, 11.606], [1.86, 4.305, 11.627], [5.014, 10.406, 9.757], [10.112, 3.799, 6.084], [4.075, 2.352, 9.669], [3.899, 6.66, 9.004], [1.507, 2.741, 7.689], [5.394, 6.085, 9.324], [8.345, 8.721, 11.818], [4.225, 1.416, 11.024], [3.782, 8.13, 9.784], [8.368, 9.244, 20.361], [6.422, 8.973, 21.902], [9.973, 1.084, 24.206], [8.225, 10.468, 23.919], [2.982, 9.042, 21.988], [6.473, 10.146, 25.73], [8.224, 7.744, 23.726], [8.22, 2.494, 23.719], [6.46, 5.356, 19.103], [7.434, 4.441, 17.565], [3.062, 3.643, 21.965], [4.722, 8.998, 25.308], [10.001, 6.859, 21.962], [8.144, 1.327, 20.033], [1.221, 9.0, 25.311], [1.221, 5.221, 23.921], [5.221, 1.546, 19.746], [4.722, 10.469, 23.916], [8.222, 3.745, 25.305], [0.777, 6.564, 16.965], [8.223, 5.219, 23.919], [9.963, 2.0, 18.446], [8.014, 7.601, 21.63], [2.973, 2.453, 25.675], [2.977, 7.704, 25.684], [2.799, 8.976, 13.833], [6.472, 6.333, 24.21], [4.627, 8.363, 16.14], [8.09, 2.754, 21.633], [1.424, 1.519, 20.351], [4.72, 5.221, 23.92], [6.469, 7.705, 25.678], [6.471, 2.453, 25.673], [2.994, 6.568, 22.052], [3.101, 7.337, 18.211], [4.718, 7.745, 23.724], [4.231, 10.396, 17.394], [4.72, 2.494, 23.719], [9.968, 2.452, 25.678], [1.222, 10.47, 23.918], [2.972, 1.084, 24.204], [1.219, 7.747, 23.729], [9.883, 1.278, 15.194], [3.079, 5.505, 19.195], [8.224, 8.997, 25.31], [8.298, 8.655, 18.263], [2.971, 10.146, 25.731], [1.218, 2.497, 23.721], [4.721, 3.745, 25.305], [9.974, 10.144, 25.734], [9.969, 7.702, 25.687], [1.356, 7.772, 21.696], [9.972, 6.335, 24.213], [1.087, 3.088, 21.565], [1.22, 3.748, 25.307], [6.474, 1.082, 24.203], [2.971, 6.336, 24.212], [10.076, 0.553, 19.903], [1.357, 6.886, 19.85], [3.573, 1.166, 21.825], [6.521, 1.287, 22.061], [4.895, 8.314, 18.204], [4.713, 7.789, 21.62], [1.135, 8.246, 18.148], [6.471, 4.894, 25.733], [6.368, 6.548, 22.132], [0.777, 9.609, 21.034], [9.892, 1.545, 21.979], [6.245, 3.772, 22.036], [9.971, 4.893, 25.735], [6.544, 10.418, 20.551], [2.97, 4.894, 25.735], [4.617, 9.388, 20.14], [0.824, 2.165, 12.873], [5.403, 1.25, 17.887], [5.51, 3.587, 14.785], [6.731, 7.346, 18.305], [4.382, 4.4, 16.194], [9.086, 10.032, 14.927], [4.589, 2.249, 13.79], [4.579, 0.689, 14.702], [2.076, 0.812, 15.526], [7.426, 3.628, 19.857], [10.15, 9.744, 18.374], [3.341, 5.6, 15.172], [4.704, 2.934, 21.479], [9.616, 0.439, 11.155], [4.623, 4.204, 19.857], [10.443, 8.93, 14.158], [1.506, 5.418, 15.803], [1.434, 4.526, 20.134], [2.67, 10.397, 20.663], [5.085, 5.504, 17.456], [9.72, 7.287, 18.781], [1.045, 2.089, 14.807], [3.0, 2.98, 14.526], [1.911, 8.932, 16.403], [7.766, 10.316, 13.876], [2.303, 9.789, 18.978], [10.107, 5.613, 19.864], [4.837, 6.734, 19.851], [3.392, 9.628, 15.585], [1.364, 7.948, 13.256], [6.545, 9.932, 18.492], [8.113, 6.082, 20.263], [8.318, 2.92, 18.318], [9.753, 4.077, 21.358], [7.175, 1.727, 17.332], [8.379, 9.037, 16.35], [0.606, 3.764, 15.634], [9.745, 4.53, 18.537], [0.914, 6.39, 14.246], [9.578, 3.303, 10.712], [4.498, 2.677, 17.162]]}, "run_times": ["melt and quench of 2 cells with the learned potential PET-MAD, 64 runs (186 atoms): 3,165 to 6,610 s each on 4 vCPUs (AMD EPYC, Intel Xeon).", "r²SCAN relaxation, 128 runs (186 atoms): 113 to 1,153 s each on 16 vCPUs (AMD EPYC, Intel Xeon).", "HSE06 single point, 4 runs (186 atoms): 591 to 1,228 s each on 16 vCPUs (AMD EPYC, Intel Xeon)."]}